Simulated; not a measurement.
{"formula": "CoPd2Te2", "space_group": "Ibam", "property": "relaxed structure and formation energy", "method": {"name": "r²SCAN", "program": "our DFT code", "known_error": "On magnetic metals in our tests, it missed measured formation enthalpies by 0.08 eV per atom and volumes by 2% on average. Its competing phases and elements may have used one too. Put on one zero, their energies agreed within 0.13 meV per atom in nine of ten, but about one magnetic run in fifty ended in another state."}, "notes": ["A learned potential took the relaxation's first steps, and DFT finished it. No distortion of lower symmetry was looked for, except any that an order of spins or orbitals brings, so the crystal may be unstable against one.", "The values with spin–orbit coupling rest on a further run, with no atom moved and the spins started along c. All the others leave it out. In our tests on six compounds, our DFT code and VASP differed by 0.01 eV per atom on average in the coupling's effect on the formation energy.", "The hull is built from a list of measured and predicted phases of these elements, in the same method. Most of those were relaxed by a learned potential and then loosely by DFT, which in a few left the potential's cell as it was.", "In our tests the cohesive energies of 22 transition metals missed by 0.4 eV per atom on average, and a compound carries its elements' errors in proportion.", "The states at the Fermi level are averaged over about 0.1 eV.", "Our list of phases has no other structure of this formula, so none was compared.", "r²SCAN puts the magnetic metals Cr, Fe and Co too low in energy beside many of their compounds, so this crystal's energy above the hull may be too high."], "caution": "Some of these results are doubtful; see the notes after them.", "values": {"formation_energy_eV_per_atom": -0.228, "energy_above_hull_meV_per_atom": 72, "cohesive_energy_eV_per_atom": 3.72, "band_gap_eV": 0.0, "states_at_fermi_level_per_eV_per_atom": 0.39, "unenhanced_sommerfeld_coefficient_mJ_per_K2_per_mol_of_atoms": 0.91, "density_g_per_cm3": 9.54, "volume_Å3_per_atom": 18.35, "magnetic_order": "antiferromagnetic", "kind_of_order_is_decided_in_this_method": false, "net_moment_μB_per_formula_unit": 0.0, "formation_energy_with_spin_orbit_eV_per_atom": -0.217, "band_gap_with_spin_orbit_eV": 0.0, "states_at_fermi_level_with_spin_orbit_per_eV_per_atom": 0.39, "dimensions_of_bonding": 3, "is_polar": false, "nearest_neighbours_Å": {"Co–Te": 2.47, "Pd–Te": 2.65}, "neighbours": {"Co": "4 Te at 2.47 Å, 2 Co at 2.61 Å and 4 Pd at 2.92 Å [CoTe₄ tetrahedron, angles 100 to 116°]", "Pd": "5 Te at 2.65 to 2.93 Å, 3 Pd (1 at 2.90 and 2 at 3.09 Å) and 2 Co at 2.92 Å", "Te": "2 Co at 2.47 Å and 5 Pd at 2.65 to 2.93 Å"}, "lowest_mixture_of_other_formulas": [{"formula": "Pd3Te2", "space_group": "R32", "share_of_atoms": 0.6, "formation_energy_eV_per_atom": -0.398, "structure_is_from": "OQMD"}, {"formula": "Co2PdTe4", "space_group": "Fd-3m", "share_of_atoms": 0.28, "formation_energy_eV_per_atom": -0.221, "structure_is_from": "Alexandria"}, {"formula": "Co", "share_of_atoms": 0.12}], "energy_above_that_mixture_meV_per_atom": 72}, "structure": {"cell": {"a": 6.307, "b": 11.152, "c": 5.219}, "sites": [["Co", "4a", 0, 0, 0.25], ["Pd", "8j", 0.1319, 0.3935, 0], ["Te", "8j", 0.2163, 0.1422, 0]], "relaxed_in": "r²SCAN", "before_relaxation": {"source": "a calculated one from the Materials Project", "space_group": "Ibam", "cell": {"a": 6.299, "b": 11.151, "c": 5.216}, "sites": [["Co", "4a", 0, 0, 0.25], ["Pd", "8j", 0.131, 0.3934, 0], ["Te", "8j", 0.2154, 0.1421, 0]]}}, "notes_on_the_results": {"notes": ["Through its 4 Te, Co shares edges with 2 Co and 4 Pd, and corners with 12 Pd. Through its 5 Te, Pd shares edges with 2 Co and 7 Pd, and corners with 6 Co and 6 Pd (Pd–Te–Pd 109 to 172°).", "The formation energy is relative to ferromagnetic fcc Co (lower in r²SCAN than its usual form), fcc Pd (ferromagnetic in r²SCAN, unlike the real metal; the moments lower that metal by about 10 meV per Pd atom) and trigonal Te.", "The relaxed crystal is itself among the listed phases, one from the Materials Project, and the Materials Project or the COD lists a sample in its space group.", "The magnetic order is undecided, since the lowest states are too close to rank with confidence. DFT often gives a metal weak moments that the real one lacks, so this one's may not be real."]}, "run_times": {"relaxation_and_ground_state": ["Our DFT code, r²SCAN single point, 23 runs: from 7 s (10 atoms, 240 k-points, light settings) to 8.5 min (20 atoms, 288 k-points, spin-polarised) on 4 vCPUs, summing to 27 min.", "Our DFT code, r²SCAN single point, 3 runs (20 atoms, spin-polarised): from 31 s (96 k-points, light settings) to 2.3 min (288 k-points) on 16 vCPUs, summing to 4.3 min.", "Our DFT code, r²SCAN relaxation, 7 runs (10 atoms): from 24 s (240 k-points, 5 steps) to 4.9 min (240 k-points, spin-polarised, 8 steps) on 4 vCPUs, summing to 14 min.", "Our DFT code, r²SCAN relaxation (20 atoms, 135 k-points, spin-polarised, 5 steps): 2.7 min on 16 vCPUs (Intel Xeon).", "Our DFT code, r²SCAN single point with band energies (20 atoms, 288 k-points, bands at 354 k-points, spin-polarised): 3.7 min on 16 vCPUs (Intel Xeon).", "Our DFT code, r²SCAN single point with density of states (20 atoms, 64 k-points, 512-point k-mesh for the density of states, spin-polarised): 5 s on one H100 GPU.", "Our DFT code, r²SCAN+SOC single point with density of states (20 atoms, 64 k-points, 512-point k-mesh for the density of states): 31 min on 16 vCPUs (AMD EPYC).", "Together these used 14 vCPU-hours and 5 s of an H100."]}}